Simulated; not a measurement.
{"formula": "Cu2SiSe3", "space_group": "Cc", "property": "point defect", "of": {"defect": "Pm on Cu's site", "site": ["Cu", "4a", 0, 0.0867, 0]}, "method": {"name": "HSE06 supercell at one k-point, with the atoms held where r²SCAN left them after a search in PBEsol, and corrected for its size, with the 4f electrons of Pm held in the core, as many as Pm³⁺ has", "program": "VASP 6.6.1, with our DFT code for the band gap and the permittivities, and pydefect 0.10.1 for the correction", "known_error": "This sort of defect wasn't checked systematically, but donors' levels deeper than 0.1 eV were 0.3 eV from measured ones on average, and anion vacancies' 0.5 eV; any level at which the 4f shell of Pm gains or loses an electron is missing, and so is any charge that needs one."}, "notes": ["The remaining notes are on the crystal's structure and ground state.", "r²SCAN puts Cu's and Ag's filled d levels too high, so such a compound's gap is typically 0.6 to 1.1 eV too narrow, and can close."], "caution": "Some of these results are doubtful; see the notes after them.", "structure": {"cell": {"a": 6.676, "b": 11.727, "c": 6.681, "beta": 108.48}, "sites": [["Cu", "4a", 0, 0.0867, 0], ["Cu", "4a", 0.0088, 0.2548, 0.5013], ["Si", "4a", 0.0262, 0.4151, 0.0227], ["Se", "4a", 0.3828, 0.4152, 0.1217], ["Se", "4a", 0.3876, 0.0786, 0.143], ["Se", "4a", 0.3875, 0.2418, 0.6251]], "relaxed_in": "r²SCAN", "starting_structure": "a calculated one from the Materials Project"}, "values": {"host_band_gap_eV": 1.4, "stable_charges": [2, 0], "further_charges_may_be_stable": true, "transition_levels": [{"charges": "+2/0", "above_valence_band_eV": 0.85, "below_conduction_band_eV": 0.55}]}, "ground_state": {"method": "r²SCAN", "program": "our DFT code", "energy_above_hull_meV_per_atom": 19, "magnetic_order": "none"}, "notes_on_the_results": {"notes": ["Charges from +2 to 0 were calculated, in a supercell of 48 atoms whose images lie 10.2 Å apart. There, at one mean-value k-point, away from Γ, VASP relaxed ten defect structures with PBEsol, and then, with r²SCAN, the best at each charge that the defect held. A relaxation stops, often at its first step in the second functional, once it is predicted to gain under 4 meV more in the first or 8 meV in the second, and that gain is counted. One that runs out of steps may have up to 50 meV left. The size correction (after Kumagai and Oba) uses a static permittivity of 11.2 to 13.8 by axis. Of two sites it is on the one that is lowest at a charge of +2, by 0.32 eV in PBEsol. Its other charges were started only there, and on another site its levels may differ.", "VASP then ran HSE06 on four of the defect's structures and on the perfect cell, with the atoms held. Those are the states that were stable in r²SCAN or might become so, and the hybrid hasn't tested any other charge. The valence-band top is the perfect cell's highest level, moved by r²SCAN's step from its k-point to the true top, and the gap of 1.4 eV is HSE06's by our DFT code.", "As the Fermi level rises through the gap, the defect's charge goes from +2 to 0. (+2/0) lies 0.85 eV above the valence-band top and 0.55 eV below the conduction-band bottom. It takes more than one electron at once (negative U), and there the charge +1 lies 0.15 eV higher. No negative state was found to be stable in the gap.", "Counting from the valence-band top, the study from r²SCAN's energies, in the same gap, has (+2/0) at 0.81 eV.", "At a charge of +2, it has 4 Se at 2.74 to 3.07 Å and 2 Cu at 3.13 Å, where Cu had 4 Se at 2.39 to 2.46 Å, and lies 1.0 Å off the site. At a charge of 0, it has 6 Se at 2.74 to 3.23 Å, 1 Cu at 2.88 Å and 2 Si at 3.16 to 3.26 Å, where Cu had 4 Se at 2.39 to 2.46 Å, and lies 2.1 Å off the site, and one Si atom has moved 1.9 Å off its site.", "The 4f electrons of Pm are held in the core, so any band edge, level or trapping that they would bring is left out. No run was made at a negative charge, since the search stops where PBEsol shows no level of the defect's own for more electrons, so such a state isn't ruled out.", "At a charge of 0 it has moved so far that it is really an interstitial beside a vacancy. Only the nearest neighbours are listed, so longer bonds may be left out."]}, "run_times": {"this_property": ["Our DFT code, r²SCAN single point (12 atoms, 36 k-points): 16 s on 4 vCPUs (AMD EPYC).", "Our DFT code, HSE06 single point with band energies (12 atoms, 4×4×4 k-mesh, bands at 1 k-point): 2.0 min on 16 vCPUs (AMD EPYC).", "Our DFT code, r²SCAN single point with band energies (12 atoms, 80 k-points, bands at 4 k-points): 26 s on 4 vCPUs (AMD EPYC).", "Our DFT code, r²SCAN DFPT Γ-point phonons, permittivity and Born charges with their ground state (12 atoms, 180 k-points, 180-point k-mesh for the density and further k-points of its own for the field's response): 3.1 min on 16 vCPUs (AMD EPYC).", "pydefect, finite-size charge corrections, 14 runs: 2 to 3 s each on 4 vCPUs (AMD EPYC), summing to 30 s.", "Its runs, timed or not, include those on the perfect crystal, and the semilocal search for the defect's structures."]}}